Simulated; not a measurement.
{"formula": "Ba2RuO5", "space_group": "P4/mmm", "property": "orbital make-up of the electronic states", "method": {"name": "r²SCAN, with Löwdin's projections of the states", "program": "our DFT code", "known_error": "In our tests on 61 crystals, our DFT code and VASP agreed within 0.05 eV on a centre and 1 point on a share nine times in ten, but another choice of orbitals often changes a share by 10 to 60% of itself, and typically moves a centre by 0.1 eV, or by 0.3 for an early metal's d and 0.7 for a metal's p."}, "notes": ["Our DFT code projects the states on free atoms' orbitals, made orthogonal by Löwdin's method, and our own script averages over energy, so counts and shares are approximate.", "A shell's centre is the mean energy of the middle 80% of its filled states, over all its element's atoms, and its marks are the means around their 10% and 90% points. Its count includes its share of the bonds, so a formally empty shell has one too.", "What a shell has below the lowest energy that is counted, as in the 2s bands of N, O and F, is left out, so its count can be short.", "Energies are from the Fermi level, and states are counted down to −12 eV, or −17 for Ba 5p. A shell may have gaps between its marks, so its centre is a mean and needn't be a level. Weight in a distant band can pull a mark far out, and the centre too.", "Densities of states are of both spins, and are converged to about 5%, except beside narrow peaks and in dips. Those at the Fermi level are averaged over about 0.1 eV, so beside a steep edge they take in its tail.", "The rest of the states lies in shells that aren't named, such as most elements' outer s, or in no orbital, as between the atoms. Most metals' empty p shells aren't projected on, so their neighbours' counts and shares take in part of that weight.", "The empty d shell of Ba is projected on for the shares, and not for the counts.", "The d shell of Ba is wide enough to take in part of the neighbours' states, so its weight at the Fermi level can be too high.", "These states are calculated without spin–orbit coupling, which would split Ba 5p.", "The remaining notes are on the crystal's structure and ground state.", "Without a U, r²SCAN can turn an insulating oxide or halide with moments into a metal.", "r²SCAN can give a metal moments that are too large, or that the real one lacks, and can choose the wrong order."], "caution": "The crystal's structure or ground state is in some doubt; see the notes after the results.", "values": {"filled_shells": {"Ba 5p": {"electrons_per_atom": 5.9, "centre_eV": -11.38, "lower_mark_eV": -11.7, "upper_mark_eV": -10.5}, "Ru 4d": {"electrons_per_atom": 5.4, "centre_eV": -4.93, "lower_mark_eV": -6.6, "upper_mark_eV": -0.9}, "O 2p": {"electrons_per_atom": 5.0, "centre_eV": -2.57, "lower_mark_eV": -5.6, "upper_mark_eV": -0.9}}, "states_at_the_fermi_level_per_eV_per_atom": 0.12, "mean_states_per_eV_per_atom_in_ranges_from_the_fermi_level": {"−1.5 to 0 eV": 0.7, "−0.3 to 0 eV": 0.82, "0 to 0.3 eV": 0.11, "0 to 1.5 eV": 0.33}, "shares_at_the_fermi_level_percent": {"O 2p": 59, "Ru 4d": 35, "Ba 5d": 4, "the rest": 3}, "states_at_the_fermi_level_per_eV_per_atom_of_its_element": {"Ba 5d": 0.018, "Ru 4d": 0.34, "O 2p": 0.11}}, "structure": {"cell": {"a": 5.884, "c": 3.845}, "sites": [["Ba", "2e", 0, 0.5, 0.5], ["Ru", "1a", 0, 0, 0], ["O", "1b", 0, 0, 0.5], ["O", "4j", 0.2277, 0.2277, 0]], "relaxed_in": "r²SCAN", "starting_structure": "a calculated one from the Open Quantum Materials Database"}, "ground_state": {"method": "r²SCAN", "program": "our DFT code", "energy_above_hull_meV_per_atom": 72, "magnetic_order": "antiferromagnetic"}, "notes_on_the_results": {"notes": ["Within 1.5 eV of the Fermi level the density of states, per eV and atom and averaged over about 0.1 eV, is highest (1.73) at −1.15 eV. It stays above half of that from −1.93 to −0.98 eV, which reaches beyond those 1.5 eV. Unaveraged, it is under 0.002, as in a gap or a very light band, from about −0.81 to −0.31 eV.", "The remaining notes are on the crystal's structure and ground state.", "The ground state leaves out spin–orbit coupling, which is strong on Ru, and can change or remove the moments, and with them the order and any gap."]}, "run_times": {"this_property": ["Our DFT code, r²SCAN single point with density of states, 2 runs (16 atoms, 7×7×7 k-mesh, 12×12×12 k-mesh for the density of states, spin-polarised): 56 to 62 s each on 16 vCPUs (AMD EPYC).", "Of these, the runs added for the analysis of the shells (methods run: r²SCAN) used 15 vCPU-minutes.", "Of these, the runs added for the analysis of the Fermi level (methods run: r²SCAN) used 17 vCPU-minutes.", "A calculation may also rest on runs that weren't added for it."]}}